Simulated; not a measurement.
{"formula": "CuVF6", "space_group": "P-1", "property": "band gap", "method": {"name": "HSE06, without phonons or spin–orbit coupling", "program": "dft", "known_error": "In our tests on 44 magnetic insulators of 3d metals, HSE06 missed the measured gap, mostly an edge of absorption, by 0.7 eV on average, and was usually too wide."}, "notes": ["HSE06's band edges were sought on its k-mesh, at points where the ground state's bands lie at or near their edges, and where its own levels pointed to a narrower gap. So a place that symmetry doesn't fix is usually taken from those bands, and is only rough.", "HSE06 can hold up moments and open a false gap in a compound that is really a metal, as many with one d electron or a mixed valence are.", "Excitations within a partly filled d shell can absorb light far below this gap.", "Coordinates of k are in the reciprocal axes of the conventional cell.", "The remaining notes are on the crystal's structure and ground state.", "r²SCAN can choose the wrong magnetic order, or give one to a crystal that really has none."], "structure": {"cell": {"a": 4.877, "b": 4.982, "c": 5.212, "alpha": 116.43, "beta": 89.97, "gamma": 117.69}, "sites": [["Cu", "1a", 0, 0, 0], ["V", "1f", 0.5, 0, 0.5], ["F", "2i", 0.1286, 0.8819, 0.2614], ["F", "2i", 0.2612, 0.8753, 0.7536], ["F", "2i", 0.4114, 0.5625, 0.2769]], "relaxed_in": "r²SCAN", "starting_structure": "a calculated one, made by putting other elements into a structure from the Materials Project or the Crystallography Open Database and relaxing it with the learned potential PET-OMat"}, "values": {"band_gap_eV": 3.41, "gap_type": "direct", "valence_top_at": "near k = (−0.51, 0.21, 0.5)", "conduction_bottom_at": "near k = (−0.51, 0.21, 0.5)", "least_direct_gap_eV": 3.41, "sizes_of_the_largest_moments_within_atomic_spheres_μB": {"Cu": 0.84, "V": 0.76}}, "ground_state": {"method": "r²SCAN", "program": "dft", "energy_above_hull_meV_per_atom": 0, "band_gap_eV": 0.59, "magnetic_order": "ferrimagnetic"}, "notes_on_the_results": {"notes": ["Both edges belong to the spin of the negative moments.", "The valence bands are as high at a point near k = (0.43, −0.18, 0.48), to within 0.01 eV."]}, "run_times": {"this_property": ["HSE06 single point with band energies (8 atoms, 80 k-points, bands at 7 k-points, spin-polarised): 27 s on 16 vCPUs (AMD EPYC)."]}}